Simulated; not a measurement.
{"formula": "Li4GeS4", "space_group": "Pnma", "property": "an insulator's gap by GW with its levels iterated, and r²SCAN's screening held", "method": {"name": "evGW₀, starting from the crystal as relaxed in r²SCAN", "program": "VASP 6.6.1; our DFT code", "as_run": ["evGW₀, by VASP on top of our DFT code's G₀W₀, on the structure that r²SCAN relaxed in our DFT code, without spin–orbit coupling or phonons. The levels in G are iterated, while the orbitals and the screening stay r²SCAN's."], "by_quantity": ["band gap, least direct gap: evGW₀"], "in_general": "The quasiparticle levels are put back into the Green's function until they reproduce themselves, while the orbitals and the screening stay r²SCAN's. That suits s and p semiconductors, and fails where r²SCAN's bands are poor. Spin–orbit coupling and phonons are left out. On nine simple solids it missed measured gaps, with phonons' effect removed, by 0.1 eV on average and 0.4 at worst. Our DFT code calculates the first step and VASP the further cycles. Our own scripts extrapolate the first step in plane waves and k-points, add the cycles' change, and interpolate onto denser bands."}, "notes": ["evGW₀, by VASP on top of our DFT code's G₀W₀, on the structure that r²SCAN relaxed in our DFT code, without spin–orbit coupling or phonons. The levels in G are iterated, while the orbitals and the screening stay r²SCAN's."], "values": {"band_gap_by_evGW₀_in_eV": 4.81, "least_direct_gap_by_evGW₀_in_eV": 4.87}, "structure": {"cell": {"a": 14.056, "b": 7.744, "c": 6.172}, "sites": [["Li", "4a", 0, 0, 0], ["Li", "4c", 0.0874, 0.25, 0.3724], ["Li", "8d", 0.1778, 0.5012, 0.8135], ["Ge", "4c", 0.4112, 0.25, 0.851], ["S", "4c", 0.0621, 0.25, 0.7684], ["S", "4c", 0.414, 0.25, 0.2091], ["S", "8d", 0.1563, 0.5141, 0.2186]], "relaxed_in": "r²SCAN", "starting_structure": "a measured one from the Crystallography Open Database"}, "notes_on_the_results": {"notes": ["Band gap by evGW₀: 4.81 eV, indirect, from Γ to a point near k = (0, 0, 0.33). The least direct gap is 4.87 eV, at Γ. Here k is in the reciprocal axes of the conventional cell.", "Between the two edge states r²SCAN gives a gap of 2.97 eV, one step of GW from it gives 4.56 and evGW₀ gives 4.81.", "One step keeps only the share Z of the correction, 0.78 at the top and 0.81 at the bottom, and iterating the levels restores part of the rest.", "Convergence: the first step is our DFT code's, extrapolated in its k-mesh and basis, with a remainder that is fitted to higher cutoffs in small cells. What the cycles add to it is VASP's, on 4 k-points with the screening cut off at 100 eV. The numerical error is about ±0.08 eV, its largest part from the first step's extrapolations."], "on_the_method": {"caveats": ["The numerical error is about ±0.08 eV, its largest part from the first step's extrapolations."], "uncertainty_of_the_calculation": {"band gap": "0.08 eV"}}}, "run_times": {"this_calculation": ["Our DFT code, G₀W₀@r²SCAN quasiparticle energies with their ground state, 3 runs (36 atoms): from 23 s (4 k-points, 1,625 bands, 100 eV screening cutoff) to 2.2 min (2 k-points, 3,333 bands, 165 eV screening cutoff) on 16 vCPUs (AMD EPYC), summing to 3.3 min.", "Our DFT code, G₀W₀@r²SCAN quasiparticle energies with their ground state, 2 runs (36 atoms, 2 k-points): 46 s (1,625 bands, 100 eV screening cutoff) and 2.0 min (1,741 bands, 105 eV screening cutoff) on 4 vCPUs (AMD EPYC).", "Our DFT code, G₀W₀@r²SCAN quasiparticle energies with their ground state (36 atoms, 2 k-points, 6,495 bands, 260 eV screening cutoff): 5.8 min on 60 vCPUs (AMD EPYC).", "Our DFT code, r²SCAN single point with band energies (36 atoms, 18 k-points, bands at 2 k-points): 12 s on 4 vCPUs (AMD EPYC)."]}}